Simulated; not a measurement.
{"formula": "Sr2Rh3Ir", "space_group": "R-3m", "property": "surface energy and work function", "of": {"face": "(0 1 -1 2)", "terminations": ["2 Rh, with Sr at 0.96 Å beneath it as cut", "Sr, with RhIr at 0.97 Å beneath it as cut"]}, "method": {"name": "r²SCAN on a slab", "program": "dft", "known_error": "In our r²SCAN tests, work functions were 0.2 eV too low on average and up to 0.7 (37 faces of 16 crystals), and five elements' mean surface energies within 21% of measurement; compounds' are untested."}, "notes": ["The surface stress is rough: in our test on one face of a metal, it went from 0.8 to 1.9 N/m with the mesh and the thickness.", "The moments are sizes, for each element's outermost atoms, however deep those lie. Each is within a sphere whose radius is about 0.4 of its atom's shortest bond, so a change in that bond at the face changes the value by that alone.", "The slab's two sides differ, so its energy and stress are their means, and any pair of numbers is in the order of the terminations.", "The slab is bare and stoichiometric. A learned potential (PET-OMat) chose its cut and starting positions, from which r²SCAN relaxed it, with its middle held. A reconstruction may have been missed, and no other thickness was tried.", "The values leave out spin–orbit coupling.", "The remaining notes are on the crystal's structure and ground state.", "The magnetic orders were compared without spin–orbit coupling, which is strong on Ir, and can change which is lowest."], "caution": "Some of these results are doubtful; see the notes after them.", "structure": {"cell": {"a": 5.49, "c": 13.092}, "sites": [["Sr", "6c", 0, 0, 0.3744], ["Rh", "9d", 0.5, 0, 0.5], ["Ir", "3a", 0, 0, 0]], "relaxed_in": "r²SCAN", "starting_structure": "a calculated one from the Alexandria database", "slab": {"atoms": 18, "thickness_A": 11.5, "surface_cell": {"a": 5.39, "b": 5.49, "gamma": 90.0}}}, "values": {"mean_surface_energy_J_per_m2": 1.45, "work_function_eV": [3.78, 2.45], "mean_tensile_surface_stress_averaged_over_directions_N_per_m": 1.7, "outer_atoms_move_out_from_slab_middle_A": [{"Rh": -0.26}, {"Sr": 0.14}], "moment_within_spheres_of_topmost_atoms_μB": [{"Ir": 0.0}, {"Ir": 0.0}], "their_moment_within_spheres_in_the_crystal_μB": [{"Ir": 0.34}, {"Ir": 0.34}]}, "ground_state": {"method": "r²SCAN", "program": "dft", "energy_above_hull_meV_per_atom": 7, "magnetic_order": "ferromagnetic", "kind_of_order_is_decided_in_this_method": false}, "notes_on_the_results": {"notes": ["The slab loses the crystal's weak moments, of up to 0.34 μB, so its energy is counted from the crystal without them. A run can lose moments even where they would lower its energy, so a slab with moments may be lower.", "The cut breaks 27.0 Sr–Rh (3.15 to 3.20 Å), 6.8 Rh–Ir (2.70 Å), 6.8 Rh–Rh (2.75 Å), 6.8 Sr–Ir (3.22 Å) and 6.8 Sr–Sr (3.35 Å) bonds per nm², for the two new faces together.", "Another cut of this face gives 1.37 J/m².", "Another cut of this face gives 1.39 J/m².", "The remaining notes are on the crystal's structure and ground state.", "The magnetic order is undecided, since the lowest states are too close to rank with confidence. DFT often gives a metal weak moments that the real one lacks, so this one's may not be real.", "Spin–orbit coupling takes the ground state's largest spin moment from 0.35 to 0.24 μB."]}, "run_times": {"this_property": ["The learned potential PET-OMat, first guess at the structure, which DFT may not use (6 atoms): 12 s on 4 vCPUs (AMD EPYC).", "The learned potential PET-OMat, screening and relaxations of candidate slabs, 3 runs (at most 96 atoms): from 32 s (1 face) to 2.2 min (12 faces) on 16 vCPUs, summing to 3.7 min.", "r²SCAN relaxation in a fixed cell, 9 runs (spin-polarised, cell with vacuum): from 75 s (18 atoms, 49 k-points, 4 steps) to 9.9 min (36 atoms, 28 k-points, 10 steps) on 16 vCPUs (Intel Xeon), summing to 39 min.", "r²SCAN single point, 14 runs: from 20 s (6 atoms, 1,500 k-points, spin-polarised) to 5.0 min (36 atoms, 60 k-points, spin-polarised, cell with vacuum) on 16 vCPUs, summing to 36 min.", "r²SCAN single point (6 atoms, 1,870 k-points): 2.2 min on 4 vCPUs (Intel Xeon).", "Together these used 21 vCPU-hours.", "These runs were for 7 cuts of its faces together."]}}